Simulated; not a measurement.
{"formula": "Ba2GeSb2", "space_group": "C2/m", "property": "orbital make-up of the electronic states", "method": {"name": "r²SCAN+rVV10, with Löwdin's projections of the states", "program": "our DFT code", "known_error": "In our tests on 61 crystals, our DFT code and VASP agreed within 0.05 eV on a centre and 1 point on a share nine times in ten, but another choice of orbitals often changes a share by 10 to 60% of itself, and typically moves a centre by 0.1 eV, or by 0.3 for an early metal's d and 0.7 for a metal's p."}, "notes": ["Our DFT code projects the states on free atoms' orbitals, made orthogonal by Löwdin's method, and our own script averages over energy, so counts and shares are approximate.", "A shell's centre is the mean energy of the middle 80% of its filled states, over all its element's atoms, and its marks are the means around their 10% and 90% points. Its count includes its share of the bonds, so a formally empty shell has one too.", "Energies are from the Fermi level, and states are counted down to −17 eV. A shell may have gaps between its marks, so its centre is a mean and needn't be a level. Weight in a distant band can pull a mark far out, and the centre too.", "Densities of states are of both spins, and are converged to about 5%, except beside narrow peaks and in dips. Those at the Fermi level are averaged over about 0.1 eV, so beside a steep edge they take in its tail.", "The rest of the states lies in shells that aren't named, such as most elements' outer s, or in no orbital, as between the atoms. Most metals' empty p shells aren't projected on, so their neighbours' counts and shares take in part of that weight.", "The empty d shell of Ba is projected on for the shares, and not for the counts.", "The d shell of Ba is wide enough to take in part of the neighbours' states, so its weight at the Fermi level can be too high.", "These states are calculated without spin–orbit coupling, which would split Ba 5p and Sb 5p.", "The remaining notes are on the crystal's structure and ground state.", "The ground state's two gaps alone don't show whether spin–orbit coupling has inverted the bands."], "caution": "The crystal's structure or ground state is in some doubt; see the notes after the results.", "values": {"filled_shells": {"Ba 5p": {"electrons_per_atom": 6.0, "centre_eV": -13.74, "lower_mark_eV": -14.1, "upper_mark_eV": -13.3}, "Ge 4s": {"electrons_per_atom": 1.6, "centre_eV": -8.41, "lower_mark_eV": -11.0, "upper_mark_eV": -3.7}, "Ge 4p": {"electrons_per_atom": 2.9, "centre_eV": null, "lower_mark_eV": null, "upper_mark_eV": -0.9}, "Sb 5s": {"electrons_per_atom": 1.7, "centre_eV": -8.72, "lower_mark_eV": -10.5, "upper_mark_eV": -5.6}, "Sb 5p": {"electrons_per_atom": 4.2, "centre_eV": -1.88, "lower_mark_eV": -4.8, "upper_mark_eV": -0.5}}, "states_at_the_fermi_level_per_eV_per_atom": 0.019, "mean_states_per_eV_per_atom_in_ranges_from_the_fermi_level": {"−1.5 to 0 eV": 0.63, "−0.3 to 0 eV": 0.27, "0 to 0.3 eV": 0.039, "0 to 1.5 eV": 0.29}, "shares_at_the_fermi_level_percent": {"Sb 5p": 59, "Ba 5d": 20, "Ge 4p": 9, "Ge 4s": 5, "Sb 5s": 2, "the rest": 5}, "states_at_the_fermi_level_per_eV_per_atom_of_its_element": {"Ba 5d": 0.01, "Ge 4s": 0.005, "Ge 4p": 0.009, "Sb 5s": 0.001, "Sb 5p": 0.029}}, "structure": {"cell": {"a": 12.851, "b": 4.489, "c": 13.074, "beta": 112.3}, "sites": [["Ba", "4i", 0.0822, 0, 0.4113], ["Ba", "4i", 0.3206, 0, 0.8544], ["Ge", "4i", 0.4536, 0, 0.2322], ["Sb", "4i", 0.0718, 0, 0.8994], ["Sb", "4i", 0.3289, 0, 0.3575]], "relaxed_in": "r²SCAN+rVV10", "starting_structure": "a calculated one from the Alexandria database"}, "ground_state": {"method": "r²SCAN+rVV10", "program": "our DFT code", "energy_above_hull_meV_per_atom": 57, "magnetic_order": "none"}, "notes_on_the_results": {"notes": ["Part of Ge 4p lies far down, among the s bands, which pull its lower mark down to −9.1 eV, and can pull its centre too, which comes out at −3.13 eV, so neither is given as a value.", "Within 1.5 eV of the Fermi level the density of states, per eV and atom and averaged over about 0.1 eV, is highest (0.97) at −0.50 eV. Within 1.5 eV of the Fermi level it is lowest (0.017) at +0.05 eV.", "The remaining notes are on the crystal's structure and ground state.", "The crystal lies 57 meV per atom above another structure of this formula, one built by analogy with a form of Ba₂GeAs₂, in space group P2_1/c.", "The ground state's bands, in r²SCAN+rVV10, touch or overlap only slightly, and that functional can close a real gap."]}, "run_times": {"this_property": ["Our DFT code, r²SCAN+rVV10 single point with density of states, 2 runs (10 atoms, 7×7×7 k-mesh, 16×16×16 k-mesh for the density of states): 5.5 to 6.2 min each on 16 vCPUs (Intel Xeon).", "Of these, the runs added for the analysis of the shells (methods run: r²SCAN+rVV10) used 1.7 vCPU-hours.", "Of these, the runs added for the analysis of the Fermi level (methods run: r²SCAN+rVV10) used 88 vCPU-minutes.", "A calculation may also rest on runs that weren't added for it."]}}